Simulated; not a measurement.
{"formula": "Sr2CoFeO6", "space_group": "Cmmm", "property": "magnetic ground state among collinear orders", "method": {"name": "r²SCAN+U (U = 2.3 eV on Co and 2.5 eV on Fe)", "program": "dft", "known_error": "On oxides and halides with a U in our tests, it told rightly whether a magnet has a net moment or is an antiferromagnet in 158 of 184, missed measured ordered moments by 0.3 μB on average, and gave an order to 10 of 11 that really have none. Its competing phases and elements may have used any of our builds. Put on one zero, their energies agreed within 0.13 meV per atom in nine of ten, but about one magnetic run in fifty ended in another state."}, "notes": ["The moments are spins alone, and a site's is that within a sphere whose radius is about 0.4 of its atom's shortest bond.", "A label such as O1 counts that element's sites, in the structure's order.", "The polarisation is averaged over about 0.1 eV.", "Moments that are too large can reverse the polarisation's sign, as they do in iron.", "With a U, an order of the d orbitals can distort a crystal far more than it really does."], "caution": "Some of these results are doubtful; see the notes after them.", "structure": {"cell": {"a": 7.562, "b": 7.758, "c": 3.882}, "sites": [["Sr", "4e", 0.25, 0.25, 0], ["Co", "2c", 0.5, 0, 0.5], ["Fe", "2d", 0, 0, 0.5], ["O", "2a", 0, 0, 0], ["O", "2b", 0.5, 0, 0], ["O", "4h", 0.26, 0, 0.5], ["O", "4j", 0, 0.2387, 0.5]], "relaxed_in": "r²SCAN+U (U = 2.3 eV on Co and 2.5 eV on Fe)", "starting_structure": "a calculated one from the Materials Project"}, "values": {"magnetic_order": "ferromagnetic", "kind_of_order_is_decided_in_this_method": true, "net_moment_μB_per_formula_unit": 7.03, "magnetisation_T": 0.72, "site_moments_μB": {"Co": 2.49, "Fe": 3.35, "O1": 0.04, "O4": 0.07, "O3": 0.18}, "spin_polarisation_at_fermi_level_percent": 50, "list_of_orders": [{"order": "parallel spins", "energy_meV_per_magnetic_atom": 0}, {"order": "spins opposed in half of the Co–Fe pairs at 3.79 Å, none of the Co–Co pairs at 3.88 Å, none of the Fe–Fe pairs at 3.88 Å and none of the Co–Fe pairs at 3.89 Å", "energy_meV_per_magnetic_atom": 13.1}, {"order": "spins opposed in all of the Co–Fe pairs at 3.79 Å, none of the Co–Co pairs at 3.88 Å, none of the Fe–Fe pairs at 3.88 Å and none of the Co–Fe pairs at 3.89 Å", "energy_meV_per_magnetic_atom": 47}, {"order": "Co opposed to Fe (spins opposed in all of the Co–Fe pairs at 3.79 Å, none of the Co–Co pairs at 3.88 Å, none of the Fe–Fe pairs at 3.88 Å and all of the Co–Fe pairs at 3.89 Å)", "energy_meV_per_magnetic_atom": 149}, {"order": "spins opposed in all of the Co–Fe pairs at 3.79 Å, all of the Co–Co pairs at 3.88 Å, all of the Fe–Fe pairs at 3.88 Å and all of the Co–Fe pairs at 3.89 Å", "energy_meV_per_magnetic_atom": 290}]}, "measured": ["Measured on SrFe0.5Co0.5O3 (alloy, Pm-3m): saturation moment per atom 0.604 μB.", "Measured on SrFe0.5Co0.5O3 (alloy, Pm-3m): saturation moment per atom 0.6 μB."], "ground_state": {"method": "r²SCAN+U", "program": "dft", "energy_above_hull_meV_per_atom": 39}, "notes_on_the_results": {"notes": ["By their coarse meshes of k-points, the list's energies can be several meV off.", "The crystal's relaxation began in space group P4/mmm with 10 atoms in the primitive cell, and didn't keep that symmetry.", "Another structure of this formula, one from the Materials Project in space group I4/mmm, lies 7 meV per atom below the crystal.", "The pairs that O bridges at over 140° are Co–O–Fe at 3.78 Å (180°) and 3.88 Å (180°); Co–O–Co at 3.88 Å (180°); and Fe–O–Fe at 3.88 Å (180°).", "This is the lowest state found from 14 collinear starts. The list's distances and energies, per Co or Fe atom, are from rougher runs with fewer k-points, on the structure relaxed from parallel spins. With the two compared states relaxed and with the full k-points, the best other state lies 9.5 meV per Co or Fe atom higher. The best other state turns over less often than the simplest orders do, as with two layers up and two down, or unevenly, as with one spin in four. Against parallel spins, the lowest of the simplest lies at +47 meV per Co or Fe atom with the full k-points. The list leaves out further states, from +50 up.", "The electrons with a U may settle in several states, and this is the lowest that a search found in this cell. The orbitals with a U have less symmetry than the starting structure, and the atoms were free to follow. A run that starts from free atoms' orbitals, with high parallel spins, ends instead in another metallic state. That lies 16 meV per atom above the lowest state that a search of the orbitals finds, with both on a starting guess that a learned potential had relaxed and DFT hadn't.", "The minority spin has a gap of 0.39 eV, with the Fermi level within 0.05 eV of its lower edge.", "The crystal comes out as a metal with its U, which suits insulators: a U favours moments, and an order of charges or orbitals that would open a gap can be missed."]}}